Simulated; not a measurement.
{"material": "amorphous SiO₂/largely crystalline HfO₂ with an oxide layer of 75% Ge and 25% Gd", "family": "dipole layers between amorphous silica and largely crystalline hafnia", "design": {"dopant": "Gd", "codopant": "Ge", "share": 75}, "added_cations_1e14_per_cm2": {"Gd": 1.81, "Ge": 5.44}, "method": "Learned potentials made this structure. NEP89 quenched the two films, and PET-MAD relaxed them, and then, with every mass set to 25 u, melted the middle of the stack at 5000 K, held it at 3200 K for 4.5 ps, cooled it to 1400 K in 9 ps and then to 100 K, and relaxed it. r²SCAN in VASP at 420 eV (PAW, Γ point, dipole correction) then relaxed it for up to 12 steps, towards 0.12 eV/Å. Atoms tagged 0 stayed where the potentials put them, and those tagged 2 moved as one body. A threshold shift is the vacuum step of a blank, which is the same stack with a layer of HfO₂, less this stack's. The learned potential is poor for open 4f shells, so it melted Y in place of Gd, and only the DFT relaxation tells the two apart. There Gd is trivalent, with its 4f electrons held in the core, so their levels are left out of the gap. Our DFT code has no PAW file of Eu, Gd or Yb with 4f in the core, so VASP calculated these cells. The undoped ones are our DFT code's.", "check_against_measurements": "This method missed its check: for six elements, differences between mean shifts were 0.32 V off, where 0.25 was allowed and predicting no change gives 0.44. That supports a large change's direction, and not its size. The other quantities are unchecked. Measured with Gd alone, in other stacks: about −0.35 V from a cap of unknown dose, though +0.11 V without the gate's silicon overlayer (Caraveo-Frescas et al., Applied Physics Letters, 2012). No measured shift was compared for Ge.", "limits": "There is no silicon channel, gate metal or fixed charge, and the layer was put at the interface by hand. The potentials have no explicit long-range electrostatics. PET-MAD's energies favour large dipoles more than r²SCAN's do, so it probably exaggerates differences between layers. The slab's free faces can set its gap. The melt's height is fixed by an assumed volume for each oxide, which the added thickness mostly repeats.", "note": "This is one small glass. Its step scatters from glass to glass by 0.6 to 1.2 V, depending on the layer, so only the mean of many is a prediction. A state's shares are of its weight inside VASP's PAW spheres, and another division would give other shares.", "zero_of_the_shifts": "The blank only adds HfO₂ to HfO₂, which should shift nothing, yet its vacuum step lies 0.26 ± 0.05 V from that of the stack with no layer, for an unknown cause. So the zero of these shifts is unsure by about that much, and those from the blank were mostly more negative than the measured ones. This layer's mean shift is negative from the blank and positive from the stack with no layer, so the calculation doesn't show which way it moves a threshold.", "threshold_shift_of_all_cells_V": {"mean": -0.176, "standard_error": 0.08, "cells": 125, "mean_from_the_stack_with_no_layer": 0.092}, "r2SCAN": {"vacuum_step_hafnia_less_silica_eV": -2.514, "slab_gap_eV": 2.65, "highest_filled_state_shares": {"Si": 0.01, "O": 0.95, "Hf": 0.0, "Ge": 0.0, "Gd": 0.04}, "lowest_empty_state_shares": {"Si": 0.0, "O": 0.14, "Hf": 0.86, "Ge": 0.0, "Gd": 0.0}, "threshold_shift_V": 1.892, "largest_force_left_eV_per_angstrom": 0.091, "dopants": {"Gd": {"effective_coordination_number": 5.24, "oxygen_bond_angstrom": 2.28, "share_of_its_oxygens_on_Si": 0.64, "share_of_its_oxygens_on_Hf": 0.45}, "Ge": {"effective_coordination_number": 4.07, "oxygen_bond_angstrom": 1.772, "share_of_its_oxygens_on_Si": 0.5, "share_of_its_oxygens_on_Hf": 0.41}}, "Si_O_Si_bridges": 40, "oxygens_on_one_Si": 16, "O_O_bonds": 0}, "structure_from_the_learned_potentials": {"cell_angstrom": [10.5, 10.5, 30.0], "elements": "Si O O Si Si O O O O Si O O O Si O Si O Si O O O O Si O Si Si Si Si O O Si O O O Si Si Si Si O O O O Si O O O Si O O O O O O O O Si O O O O O O O O O Si O Si O Si O Si O O O Hf O O Hf O Hf Hf Hf O O Hf Hf O Hf O O O Hf O Hf O O O O O Hf Hf O O Hf O Hf O O O O O O Hf Hf O O Hf O O O O O Hf O Hf O O O Hf O Hf O O O Hf Hf O O Hf O O O O Ge O O O O Gd Gd O O Ge Ge Ge O Ge O O O Ge O O O O O", "tags": "01111010111010101101110001110011001101001000010100111111110111100010000121221121212121122221121111212221221111211112212212112222221221121211212111111111111111111111111", "positions_angstrom": [[6.169, 8.598, 8.872], [9.854, 6.846, 17.296], [10.183, 3.111, 10.14], [9.181, 10.297, 11.626], [7.598, 5.187, 11.583], [3.147, 6.063, 7.112], [1.233, 4.848, 11.076], [7.966, 6.501, 6.369], [5.622, 7.993, 10.324], [7.308, 0.058, 14.17], [10.481, 0.172, 12.543], [3.481, 0.656, 8.532], [6.117, 5.805, 12.054], [1.668, 5.991, 7.802], [7.668, 9.167, 14.937], [1.436, 3.488, 6.503], [9.755, 2.118, 17.34], [2.011, 9.638, 14.789], [7.749, 8.847, 9.063], [0.196, 4.27, 18.993], [5.079, 1.325, 10.479], [6.896, 8.139, 12.708], [9.06, 3.06, 6.849], [9.16, 4.525, 7.493], [2.323, 1.757, 8.72], [2.874, 7.528, 13.044], [9.041, 5.402, 14.33], [2.392, 5.897, 10.644], [2.502, 4.258, 5.49], [5.231, 5.897, 5.712], [8.681, 7.744, 9.902], [7.186, 3.888, 10.798], [0.892, 1.212, 9.241], [1.892, 6.64, 9.282], [5.736, 7.381, 11.831], [4.205, 3.228, 14.396], [6.396, 6.218, 6.856], [7.41, 7.767, 14.191], [6.425, 4.864, 7.793], [9.197, 1.808, 7.882], [8.552, 4.817, 12.904], [5.918, 7.503, 7.712], [6.14, 3.351, 7.216], [2.119, 2.193, 7.167], [5.834, 2.175, 8.286], [2.523, 2.869, 9.919], [3.899, 4.96, 6.14], [3.83, 5.259, 10.588], [10.445, 3.09, 5.909], [4.702, 3.563, 6.467], [2.72, 6.658, 14.469], [1.279, 2.576, 12.264], [2.091, 6.995, 11.793], [2.695, 3.884, 14.578], [8.831, 7.005, 14.249], [1.156, 3.292, 10.819], [4.391, 2.783, 12.91], [8.997, 0.771, 10.343], [7.493, 2.953, 6.334], [7.952, 4.905, 15.522], [8.194, 6.531, 10.876], [9.373, 8.787, 11.002], [5.414, 4.297, 14.713], [9.209, 6.753, 8.7], [0.376, 6.528, 6.882], [5.028, 0.92, 8.951], [7.962, 0.122, 12.696], [9.854, 1.72, 9.365], [5.696, 10.062, 8.451], [9.309, 6.097, 7.252], [1.32, 4.409, 7.863], [6.329, 5.31, 15.548], [7.358, 10.232, 22.692], [2.222, 8.935, 13.365], [2.104, 2.496, 24.458], [5.608, 3.868, 22.982], [7.864, 1.185, 15.257], [1.92, 6.233, 20.158], [3.86, 6.452, 24.085], [2.155, 8.845, 20.746], [2.108, 3.866, 22.985], [5.597, 10.189, 19.016], [9.107, 9.118, 22.985], [5.836, 1.224, 20.315], [5.611, 5.306, 24.509], [7.439, 2.525, 20.262], [0.441, 7.49, 20.479], [7.357, 7.706, 22.501], [0.36, 6.453, 24.085], [0.355, 7.705, 22.501], [9.108, 7.748, 24.458], [5.518, 8.885, 20.822], [2.085, 10.01, 18.774], [5.61, 0.056, 24.508], [2.249, 4.65, 18.583], [5.492, 10.488, 17.045], [9.245, 6.423, 20.187], [9.049, 3.71, 20.914], [2.105, 7.746, 24.46], [4.055, 3.646, 18.83], [2.107, 9.117, 22.986], [7.36, 6.453, 24.084], [3.853, 7.705, 22.502], [7.363, 9.128, 19.092], [0.358, 1.204, 24.083], [0.358, 10.231, 22.695], [0.191, 2.606, 20.353], [5.585, 6.372, 20.575], [8.988, 1.261, 20.611], [5.559, 5.464, 16.953], [0.354, 2.455, 22.498], [6.28, 6.861, 14.972], [3.877, 6.17, 18.702], [9.014, 5.406, 18.486], [7.307, 7.588, 20.374], [9.108, 0.056, 24.508], [3.852, 2.455, 22.499], [5.684, 5.058, 18.993], [0.36, 4.982, 22.695], [2.109, 0.055, 24.509], [2.132, 3.304, 20.665], [5.605, 2.498, 24.454], [1.904, 8.298, 17.506], [3.847, 7.488, 20.323], [2.111, 5.305, 24.51], [3.858, 1.204, 24.083], [9.105, 2.498, 24.454], [3.858, 4.981, 22.695], [5.606, 7.747, 24.456], [9.108, 3.869, 22.983], [0.158, 8.823, 18.951], [7.359, 1.204, 24.081], [3.857, 10.231, 22.695], [4.072, 8.75, 18.691], [7.47, 3.908, 18.735], [5.608, 9.119, 22.984], [4.052, 2.374, 20.366], [7.354, 2.457, 22.498], [5.691, 3.696, 20.8], [9.152, 10.202, 19.388], [9.109, 5.306, 24.508], [9.101, 8.866, 20.93], [7.359, 4.984, 22.693], [3.597, 0.716, 19.35], [8.526, 0.957, 16.84], [1.838, 3.169, 17.265], [4.234, 2.04, 15.55], [3.49, 9.485, 15.582], [9.357, 9.888, 17.232], [5.034, 3.421, 11.002], [3.749, 7.345, 16.803], [7.25, 6.436, 18.694], [0.108, 2.152, 14.917], [4.697, 0.369, 15.557], [0.142, 8.417, 17.022], [0.778, 1.44, 13.438], [4.424, 7.668, 12.713], [1.802, 5.248, 15.108], [1.601, 0.437, 17.031], [2.071, 0.693, 14.346], [7.633, 1.037, 18.388], [0.862, 1.956, 16.545], [2.171, 5.694, 16.777], [0.678, 0.788, 19.577], [0.095, 5.107, 14.735], [0.651, 8.938, 15.379], [5.692, 0.175, 14.129]]}, "structure_after_r2SCAN": {"cell_angstrom": [10.5, 10.5, 30.0], "elements": "Si O O Si Si O O O O Si O O O Si O Si O Si O O O O Si O Si Si Si Si O O Si O O O Si Si Si Si O O O O Si O O O Si O O O O O O O O Si O O O O O O O O O Si O Si O Si O Si O O O Hf O O Hf O Hf Hf Hf O O Hf Hf O Hf O O O Hf O Hf O O O O O Hf Hf O O Hf O Hf O O O O O O Hf Hf O O Hf O O O O O Hf O Hf O O O Hf O Hf O O O Hf Hf O O Hf O O O O Ge O O O O Gd Gd O O Ge Ge Ge O Ge O O O Ge O O O O O", "tags": "01111010111010101101110001110011001101001000010100111111110111100010000121221121212121122221121111212221221111211112212212112222221221121211212111111111111111111111111", "positions_angstrom": [[6.169, 8.598, 8.872], [9.844, 7.239, 17.208], [10.17, 3.132, 10.101], [9.164, 10.347, 11.6], [7.622, 5.265, 11.642], [3.147, 6.063, 7.112], [1.198, 4.918, 11.025], [7.966, 6.501, 6.369], [5.604, 8.002, 10.296], [7.259, 0.288, 14.055], [10.424, 0.281, 12.554], [3.481, 0.656, 8.532], [6.146, 5.904, 12.091], [1.668, 5.991, 7.802], [7.624, 9.412, 14.85], [1.436, 3.488, 6.503], [9.706, 2.462, 17.241], [2.022, 9.876, 14.619], [7.749, 8.847, 9.063], [0.153, 4.709, 18.86], [5.065, 1.322, 10.482], [6.899, 8.292, 12.623], [9.06, 3.06, 6.849], [9.16, 4.525, 7.493], [2.323, 1.757, 8.72], [2.868, 7.708, 12.972], [9.048, 5.636, 14.37], [2.384, 5.952, 10.658], [2.502, 4.258, 5.49], [5.231, 5.897, 5.712], [8.704, 7.767, 9.897], [7.241, 3.947, 10.874], [0.892, 1.212, 9.241], [1.892, 6.64, 9.282], [5.74, 7.459, 11.813], [4.222, 3.489, 14.371], [6.396, 6.218, 6.856], [7.419, 7.995, 14.115], [6.425, 4.864, 7.793], [9.197, 1.808, 7.882], [8.542, 4.949, 13.003], [5.918, 7.503, 7.712], [6.14, 3.351, 7.216], [2.119, 2.193, 7.167], [5.834, 2.175, 8.286], [2.518, 2.922, 9.867], [3.899, 4.96, 6.14], [3.834, 5.339, 10.635], [10.445, 3.09, 5.909], [4.702, 3.563, 6.467], [2.696, 6.954, 14.455], [1.291, 2.675, 12.19], [2.055, 7.051, 11.804], [2.733, 4.19, 14.552], [8.842, 7.235, 14.2], [1.147, 3.368, 10.744], [4.411, 2.993, 12.904], [8.976, 0.785, 10.306], [7.493, 2.953, 6.334], [7.963, 5.228, 15.616], [8.236, 6.585, 10.911], [9.398, 8.836, 10.99], [5.472, 4.498, 14.726], [9.209, 6.753, 8.7], [0.376, 6.528, 6.882], [5.028, 0.92, 8.951], [7.912, 0.255, 12.592], [9.854, 1.72, 9.365], [5.696, 10.062, 8.451], [9.309, 6.097, 7.252], [1.32, 4.409, 7.863], [6.323, 5.586, 15.524], [7.331, 10.701, 22.513], [2.249, 9.15, 13.211], [2.077, 2.966, 24.279], [5.581, 4.337, 22.803], [7.811, 1.472, 15.082], [1.87, 6.667, 20.042], [3.833, 6.921, 23.906], [2.121, 9.279, 20.602], [2.081, 4.336, 22.806], [5.583, 10.606, 18.882], [9.08, 9.587, 22.806], [5.815, 1.679, 20.142], [5.584, 5.776, 24.33], [7.409, 2.96, 20.11], [0.405, 7.931, 20.316], [7.33, 8.175, 22.322], [0.333, 6.922, 23.906], [0.328, 8.174, 22.322], [9.081, 8.217, 24.279], [5.498, 9.348, 20.679], [2.079, 10.406, 18.645], [5.583, 0.526, 24.329], [2.22, 5.041, 18.515], [5.492, 10.726, 16.903], [9.21, 6.88, 20.029], [9.019, 4.152, 20.754], [2.078, 8.216, 24.281], [4.041, 4.044, 18.69], [2.08, 9.586, 22.807], [7.333, 6.922, 23.905], [3.826, 8.174, 22.323], [7.35, 9.553, 18.964], [0.331, 1.673, 23.904], [0.331, 10.7, 22.516], [0.156, 3.033, 20.176], [5.575, 6.838, 20.458], [8.964, 1.717, 20.41], [5.498, 5.822, 16.887], [0.327, 2.924, 22.32], [6.281, 7.106, 14.896], [3.843, 6.552, 18.651], [8.966, 5.815, 18.345], [7.302, 8.017, 20.213], [9.081, 0.525, 24.329], [3.824, 2.924, 22.32], [5.645, 5.481, 18.909], [0.333, 5.451, 22.516], [2.082, 0.525, 24.33], [2.105, 3.734, 20.49], [5.578, 2.967, 24.275], [1.899, 8.667, 17.434], [3.822, 7.923, 20.188], [2.084, 5.774, 24.331], [3.831, 1.673, 23.904], [9.078, 2.967, 24.275], [3.831, 5.45, 22.516], [5.579, 8.217, 24.277], [9.081, 4.338, 22.804], [0.129, 9.269, 18.807], [7.332, 1.674, 23.902], [3.83, 10.7, 22.516], [4.065, 9.154, 18.58], [7.424, 4.332, 18.618], [5.58, 9.588, 22.805], [4.031, 2.783, 20.2], [7.326, 2.926, 22.319], [5.653, 4.14, 20.66], [9.135, 10.644, 19.21], [9.082, 5.776, 24.329], [9.091, 9.335, 20.77], [7.332, 5.453, 22.514], [3.59, 1.119, 19.211], [8.474, 1.317, 16.673], [1.771, 3.547, 17.194], [4.212, 2.303, 15.526], [3.476, 9.749, 15.447], [9.327, 10.263, 17.073], [5.069, 3.465, 10.942], [3.78, 7.699, 16.685], [7.21, 6.847, 18.563], [0.068, 2.391, 14.828], [4.668, 0.636, 15.439], [0.147, 8.8, 16.909], [0.711, 1.612, 13.37], [4.42, 7.782, 12.665], [1.811, 5.529, 15.098], [1.584, 0.798, 16.93], [2.069, 0.932, 14.224], [7.565, 1.427, 18.217], [0.828, 2.309, 16.458], [2.176, 6.053, 16.739], [0.679, 1.213, 19.452], [0.095, 5.348, 14.798], [0.659, 9.227, 15.249], [5.646, 0.409, 14.009]]}, "run_times": ["melt and quench of 2 cells with the learned potential PET-MAD, 64 runs (167 atoms): 2,115 to 6,260 s each on 4 vCPUs (AMD EPYC, Intel Xeon).", "r²SCAN relaxation in VASP, 127 runs (167 atoms): 898 to 16,058 s each on 16 vCPUs (AMD EPYC, Intel Xeon).", "HSE06 single point in VASP, 4 runs (167 atoms): 1,691 to 2,529 s each on 16 vCPUs (AMD EPYC).", "r²SCAN relaxation in VASP, with no result as it passed its time limit: 24,004 s on 16 vCPUs (AMD EPYC)."]}